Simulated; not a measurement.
{"formula": "HoTaO4", "space_group": "P2/c", "property": "electronic permittivity and Born charges", "method": {"name": "HSE06 perturbation theory, with the ions held, on the structure from r²SCAN", "program": "our DFT code", "known_error": "In our tests of HSE06 on 19 crystals without moments, the electronic permittivity was typically 2% from the measured one, and at worst 35% too low, but no tested crystal had 4f in the core."}, "notes": ["The indices and the reflectance, at normal incidence, hold well below the gap and above the vibrations, and the polarisability is by Clausius and Mossotti's relation. A single permittivity is a mean over directions, and the single index and the reflectance follow from the mean electronic permittivity. The principal indices are listed lowest first, and the birefringence is their spread.", "Tensors have x along a and y in the plane of a and b, and a Born tensor is that of the atom at its site's listed position, with a row for each direction of the field. An element's sites are numbered in the structure's order.", "The structure's stability wasn't tested in HSE06.", "The values leave out spin–orbit coupling.", "The remaining notes are on the crystal's structure and ground state.", "Ho is calculated as trivalent, with its 4f electrons held in the core, so their moment and levels are left out. Its PAW file is pslibrary's, regenerated with an added f projector that was set by agreement with VASP.", "The gap in r²SCAN is usually too narrow, but the 4f levels that are left out, above all Pr's and Tb's, can really lie inside a wide gap, and make the real one narrower still.", "The ground state's values with spin–orbit coupling are our DFT code's without it, plus the changes that VASP finds in r²SCAN, since our DFT code can't add it with our PAW files that hold 4f electrons in the core."], "values": {"electronic_permittivity": 4.11, "refractive_index": 2.03, "principal_refractive_indices": [1.996, 2.008, 2.08], "birefringence": 0.084, "reflectance_below_the_gap": 0.115, "electronic_polarisability_Å3_per_formula_unit": 8.81, "electronic_permittivity_tensor": [[4.23, 0, 0.15], [0, 4.03, 0], [0.15, 0, 4.08]], "born_charges_e": [{"site": "Ho", "mean": 4.15, "tensor": [[4.57, 0, 0.14], [0, 3.83, 0], [0.16, 0, 4.04]]}, {"site": "Ta", "mean": 5.53, "tensor": [[5.59, 0, 0.4], [0, 5.56, 0], [0.47, 0, 5.46]]}, {"site": "O1", "mean": -2.44, "tensor": [[-2.57, -1.04, -0.82], [-1.11, -2.58, -0.32], [-0.89, -0.31, -2.17]]}, {"site": "O2", "mean": -2.4, "tensor": [[-2.51, 0.1, 0.55], [0.03, -2.12, -0.51], [0.57, -0.49, -2.58]]}]}, "structure": {"cell": {"a": 5.092, "b": 5.421, "c": 5.284, "beta": 96.42}, "sites": [["Ho", "2e", 0, 0.2347, 0.25], ["Ta", "2f", 0.5, 0.6968, 0.25], ["O", "4g", 0.2502, 0.0811, 0.5975], ["O", "4g", 0.2663, 0.4378, 0.9907]], "relaxed_in": "r²SCAN", "starting_structure": "a calculated one from the Materials Project"}, "ground_state": {"method": "r²SCAN", "program": "our DFT code", "energy_above_hull_meV_per_atom": 0, "magnetic_order_without_4f_moments": "none"}, "notes_on_the_results": {"notes": ["The field's first k-mesh was too coarse, so HSE06's response is from a finer one."]}, "run_times": {"this_property": ["Our DFT code, HSE06 single point (12 atoms, 3×3×3 k-mesh): 24 s on 16 vCPUs (Intel Xeon).", "Our DFT code, HSE06 DFPT permittivity and Born charges with their ground state, 2 runs (12 atoms): 6.0 min (3×3×3 k-mesh) and 6.3 min (72 k-points) on 16 vCPUs (Intel Xeon).", "Together these used 3.4 vCPU-hours."]}}